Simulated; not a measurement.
{"formula": "Ta4WC5", "space_group": "R-3m", "property": "optical response and colour of a metal", "method": {"name": "r²SCAN", "program": "dft", "known_error": "In our tests on 21 metals, its reflectance near 633 nm missed the measured one by 4 percentage points in the median, but by 19 to 28 in copper, TiN and AuAl₂, and in an earlier test by 38 in VN."}, "notes": ["The spectrum is that of independent particles, without local fields or spin–orbit coupling. The free electrons' damping isn't calculated, but taken as 0.1 eV. The transitions between bands are smeared by 0.1 eV, and their lifetimes, which would smooth peaks and dips, are left out.", "A reflectance is a flat surface's at normal incidence, and the colour is that of its mirror reflection in daylight. They and ε are means over polarisations. The film is free-standing and has that mean ε, and the sunlight is AM1.5G. The sphere is far smaller than the wavelength, and a value for a range is a mean over photon energy.", "The lowest plasmon is taken as the first energy at which ε₁ rises through zero with an ε₂ under 2, or under 5 if that zero is sharp."], "values": {"unscreened_plasma_energy_of_free_electrons_eV": 6.83, "least_unscreened_plasma_energy_over_polarisations_eV": 6.6, "polarisation_of_plasmon_and_onset": "none, as they are those of the mean ε", "lowest_plasmon_eV": null, "interband_onset_eV": null, "reflectance_percent": {"450 nm": 38, "550 nm": 63, "633 nm": 71, "650 nm": 73}, "permittivity_at_633_nm": {"ε1": -12, "ε2": 11}, "interband_ε2": {"0.5 eV": 132, "0.75 eV": 53, "1 eV": 32, "1.25 eV": 21, "1.5 eV": 14, "2 eV": 10, "3 eV": 6.8, "5 eV": 13}, "plasmonic_quality_−ε1/ε2_at_633_nm": 1.1, "colour_CIELAB": {"L*": 83, "a*": -2, "b*": 23, "C*": 23}, "sunlight_absorbed_by_an_opaque_piece_percent": 28, "daylight_through_a_10_nm_film_percent": 39, "width_of_hyperbolic_range_eV": 0.0, "absorption_of_a_small_sphere_in_water_um2_per_um3": {"400 to 700 nm": 27, "700 to 1350 nm": 2.8}, "mean_interband_ε2_from_800_to_2500_nm": 41}, "structure": {"cell": {"a": 3.141, "c": 38.456}, "sites": [["Ta", "6c", 0, 0, 0.2003], ["Ta", "6c", 0, 0, 0.3993], ["W", "3a", 0, 0, 0], ["C", "3b", 0, 0, 0.5], ["C", "6c", 0, 0, 0.0992], ["C", "6c", 0, 0, 0.3011]], "relaxed_in": "r²SCAN", "starting_structure": "a calculated one from the Alexandria database"}, "ground_state": {"method": "r²SCAN", "program": "dft", "energy_above_hull_meV_per_atom": 94, "magnetic_order": "none"}, "notes_on_the_results": {"notes": ["The free electrons' plasma energy is 6.83 eV (6.9 across c and 6.6 along c). The mean ε₁ first rises through zero at 2.82 eV, but with an ε₂ of 6.6 that is too damped to count as a plasmon. The mean ε has no plasmon up to 24 eV.", "Up to 8 eV, the mean ε₂ of the transitions between bands has a local peak of 15 at 4.6 eV. It is already over 1 at 0.3 eV, the lowest energy that is looked at, so no onset is given.", "Between 0.5 and 5 eV, a small sphere of it in water absorbs with its most prominent peak at 2.64 eV, where its cross-section for each volume is 41 μm² per μm³ and ε is −2.3 + 6.0i. The sphere's plasmon needs ε₁ near −3.5 and a small ε₂.", "From 7.05 eV to 7.24 eV, ε₁ is negative for one polarisation and positive for another, and that is the widest of several such stretches. But to count as hyperbolic it has to be larger in size than ε₂ in both, and no such range is 0.05 eV wide. Within that stretch it comes nearest at 7.21 eV, where ε is −0.16 + 9.4i across c and 0.19 + 9.5i along c."]}, "run_times": {"this_property": ["r²SCAN single point with independent-particle optics (10 atoms, 675 k-points, 109 bands, k·p interpolation between the k-points): 1.8 min on 4 vCPUs (Intel Xeon)."]}}